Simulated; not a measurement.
{"formula": "Rb6AmO6", "space_group": "R-3", "property": "orbital make-up of the electronic states", "method": {"name": "r²SCAN, with Löwdin's projections of the states", "program": "our DFT code", "known_error": "In our tests on 61 crystals, our DFT code and VASP agreed within 0.05 eV on a centre and 1 point on a share nine times in ten, but another choice of orbitals often changes a share by 10 to 60% of itself, and typically moves a centre by 0.1 eV, or by 0.3 for an early metal's d and 0.7 for a metal's p."}, "notes": ["Our DFT code projects the states on free atoms' orbitals, made orthogonal by Löwdin's method, and our own script averages over energy, so counts and shares are approximate.", "A shell's centre is the mean energy of the middle 80% of its filled states, over all its element's atoms, and its marks are the means around their 10% and 90% points. Its count includes its share of the bonds, so a formally empty shell has one too.", "What a shell has below the lowest energy that is counted, as in the 2s bands of N, O and F, is left out, so its count can be short.", "Energies are from the valence-band top, and states are counted down to −12 eV, or −17 for Rb 4p. A shell may have gaps between its marks, so its centre is a mean and needn't be a level. Weight in a distant band can pull a mark far out, and the centre too.", "In reality the 5f states of Am are much changed by spin–orbit coupling and by correlation, which are left out, so their figures are only a rough guide.", "The shares of the highest filled and the lowest empty state are means over any states that are degenerate with them. Those within 0.3 eV can differ, since a flatter band nearby can outweigh that state.", "The rest of the states lies in shells that aren't named, such as most elements' outer s, or in no orbital, as between the atoms. Most metals' empty p shells aren't projected on, so their neighbours' counts and shares take in part of that weight.", "The d shell of Am is wide enough to take in part of the neighbours' states, so its weight in the filled states can be too high.", "These states are calculated without spin–orbit coupling, which would split Rb 4p.", "The remaining notes are on the crystal's structure and ground state.", "Nearly all the compounds of Am from which the hull is built are copies of like elements' compounds, so a missing competing phase is likelier than usual.", "A partly filled 5f shell has several states in r²SCAN, and a calculation can end in one that is up to 0.1 eV per atom above the lowest, with another gap and another ranking of the magnetic orders. In our tests against measurement, r²SCAN bound trivalent americium too weakly, by about 0.8 eV for each Am atom, and tetravalent by 0.4. So it can make americium divalent where it really isn't.", "r²SCAN puts the filled 5f levels of americium too high and the empty ones too low, so the real gap may be much wider than r²SCAN's, as it was by 1.5 to 2 eV in our tests of three dioxides.", "r²SCAN can choose the wrong magnetic order, or give one to a crystal that really has none."], "caution": "The crystal's structure or ground state is in some doubt; see the notes after the results.", "values": {"filled_shells": {"Rb 4p": {"electrons_per_atom": 5.9, "centre_eV": -11.1, "lower_mark_eV": -11.7, "upper_mark_eV": -10.7}, "Am 6d": {"electrons_per_atom": 1.6, "centre_eV": -2.76, "lower_mark_eV": -5.4, "upper_mark_eV": -2.4}, "Am 5f": {"electrons_per_atom": 5.7, "centre_eV": -1.71, "lower_mark_eV": -2.6, "upper_mark_eV": -0.2}, "O 2p": {"electrons_per_atom": 5.0, "centre_eV": -1.9, "lower_mark_eV": -3.0, "upper_mark_eV": -0.9}}, "shares_within_0.3_eV_of_the_valence_band_top_percent": {"O 2p": 48, "Am 5f": 47, "the rest": 5}, "shares_within_0.3_eV_of_the_conduction_band_bottom_percent": {"Am 5f": 65, "O 2p": 31, "the rest": 4}, "shares_of_the_highest_filled_state_percent": {"O 2p": 52, "Am 5f": 44, "the rest": 4}, "shares_of_the_lowest_empty_state_percent": {"Am 5f": 68, "O 2p": 28, "the rest": 4}, "other_spins_edge_below_the_valence_band_top_eV": 0.95, "other_spins_edge_above_the_conduction_band_bottom_eV": 1.36, "top_and_bottom_have_opposite_spins": false}, "structure": {"cell": {"a": 10.466, "c": 8.835}, "sites": [["Rb", "18f", 0.0473, 0.2549, 0.6661], ["Am", "3a", 0, 0, 0], ["O", "18f", 0.0343, 0.1791, 0.1379]], "relaxed_in": "r²SCAN", "starting_structure": "a guess, made by putting other elements into another crystal's structure, with its cell estimated from like compounds, by learned potentials and a fit to DFT's volumes"}, "ground_state": {"method": "r²SCAN", "program": "our DFT code", "energy_above_hull_meV_per_atom": 0, "magnetic_order": "ferromagnetic", "kind_of_order_is_decided_in_this_method": false}, "notes_on_the_results": {"notes": ["The highest energy at which Rb 4p holds most of the states is −10.58 eV, and the next band begins 7.25 eV above that.", "The remaining notes are on the crystal's structure and ground state.", "The ground state's moments on americium are the spins alone, without the orbital moments that spin–orbit coupling brings. The real moments on americium, and their order, may be quite different, or they may vanish.", "The magnetic order is undecided, since the lowest states are too close to rank with confidence.", "A distortion to a lower symmetry strains the crystal by up to 0.3% and shifts atoms by up to 0.03 Å, which is averaged out in the structure that is given."]}, "run_times": {"this_property": ["Our DFT code, r²SCAN single point with density of states (13 atoms, 5×5×5 k-mesh, 9×9×9 k-mesh for the density of states, spin-polarised): 64 s on 16 vCPUs (AMD EPYC)."]}}